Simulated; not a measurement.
{"formula": "PbC12N4H10Br2", "space_group": "P-1", "property": "relaxed structure and formation energy", "method": {"name": "r²SCAN+rVV10", "program": "dft", "known_error": "On molecular and organic crystals with hydrogen in our tests, none with a Hubbard U, it put 14 formation energies 0.1 eV per atom below their measured enthalpies, and made volumes 5% too small, on average. Its competing phases and elements may have used any of our builds. Put on one zero, their energies agreed within 0.13 meV per atom in nine of ten, but about one magnetic run in fifty ended in another state."}, "notes": ["The values with spin–orbit coupling rest on a further run, with no atom moved. All the others leave it out.", "The hull is built from a list of measured and predicted phases of these elements, in the same method. Most of those were relaxed by a learned potential and then loosely by DFT, which in a few left the potential's cell as it was.", "Without spin–orbit coupling, which lowers free atoms of Tl, Pb, Bi and Po, the cohesive energy is too high.", "The formation energy leaves out zero-point energy, which matters with so much hydrogen.", "An organic compound can lie far above the hull and still keep, since its bonds change only over high barriers.", "A label such as C1 counts that element's sites, in the structure's order.", "The formation energy is relative to fcc Pb, graphite, N₂ molecules, H₂ molecules and solid Br₂.", "Our list of phases has no other structure of this formula, so none was compared."], "caution": "Some of these results are doubtful; see the notes after them.", "values": {"formation_energy_eV_per_atom": -0.035, "energy_above_hull_meV_per_atom": 253, "cohesive_energy_eV_per_atom": 4.9, "band_gap_eV": 1.76, "gap_is_direct": false, "least_direct_gap_eV": 1.8, "density_g_per_cm3": 2.51, "volume_Å3_per_atom": 13.18, "magnetic_order": "none", "formation_energy_with_spin_orbit_eV_per_atom": -0.025, "band_gap_with_spin_orbit_eV": 1.73, "least_direct_gap_with_spin_orbit_eV": 1.76, "dimensions_of_bonding": 2, "is_polar": false, "nearest_neighbours_Å": {"C–H": 1.08, "C–N": 1.29, "C–C": 1.38, "Pb–N": 2.67, "H–Br": 2.79}, "neighbours": {"Pb": "2 N at 2.67 Å (180° apart) and 4 Br at 3.00 Å [PbN₂Br₄ octahedron, angles 86 to 94°]", "C1 and C6": "1 H at 1.08 to 1.09 Å and 2 C at 1.38 to 1.40 Å (C–C–C 119°)", "C2, C4 and C5": "1 H at 1.09 Å, 1 N at 1.29 to 1.34 Å and 1 C at 1.38 to 1.45 Å (N–C–C 120 to 123°)", "C3": "3 C (2 at 1.40 and 1 at 1.45 Å)", "N1": "2 C at 1.34 Å (118° apart) and 1 Pb at 2.67 Å", "N2": "1 C at 1.29 Å and 1 N at 1.38 Å (C–N–N 112°)", "H1, H2, H3, H4 and H5": "1 C at 1.08 to 1.09 Å", "Br": "1 H at 2.79 Å (bonded to another atom) and 2 Pb at 3.00 Å (Pb–Br–Pb 86°)"}, "lowest_mixture_of_other_formulas": [{"formula": "C", "share_of_atoms": 0.397}, {"formula": "Pb(NH3)2Br2", "space_group": "C2/m", "share_of_atoms": 0.379, "formation_energy_eV_per_atom": -0.573, "structure_is_by_analogy": true}, {"formula": "NH3", "space_group": "P2_13", "share_of_atoms": 0.138, "formation_energy_eV_per_atom": -0.365, "structure_is_from": "the Materials Project"}, {"formula": "C3H6N6", "space_group": "P2_1/c", "share_of_atoms": 0.086, "formation_energy_eV_per_atom": -0.23}], "energy_above_that_mixture_meV_per_atom": 253}, "measured": ["Measured at 100 K: a = 4.177 Å, b = 9.228 Å, c = 10.827 Å, α = 108.66°, β = 95.98° and γ = 91.46° (Hashemi and Morsali, RSC Adv., 2014; COD 7235558). The relaxed volume is 2.6% smaller. In the measured cell, the relaxed fractional coordinates put every atom but H within 0.08 Å of its measured place, and every H within 0.18 Å. A measured place of H is often rough, above all where it was found with X-rays, which hardly see H and put it too near the atom that it is bonded to.", "Measured: volume 13.54 Å³/atom (100 K, diffraction)."], "structure": {"cell": {"a": 4.106, "b": 9.303, "c": 10.614, "alpha": 108.6, "beta": 94.8, "gamma": 91.84}, "sites": [["Pb", "1a", 0, 0, 0], ["C", "2i", 0.0389, 0.4074, 0.8062], ["C", "2i", 0.0929, 0.3061, 0.876], ["C", "2i", 0.1729, 0.6383, 0.3114], ["C", "2i", 0.2418, 0.5304, 0.3823], ["C", "2i", 0.2452, 0.8805, 0.2795], ["C", "2i", 0.3155, 0.7867, 0.3551], ["N", "2i", 0.0463, 0.8351, 0.1653], ["N", "2i", 0.4851, 0.5581, 0.4728], ["H", "2i", 0.088, 0.425, 0.3542], ["H", "2i", 0.1579, 0.5209, 0.8421], ["H", "2i", 0.2541, 0.3376, 0.9684], ["H", "2i", 0.3534, 0.9959, 0.3086], ["H", "2i", 0.4804, 0.8258, 0.446], ["Br", "2i", 0.4489, 0.7902, 0.8299]], "relaxed_in": "r²SCAN+rVV10", "before_relaxation": {"source": "a measured one from the Crystallography Open Database", "space_group": "P-1", "cell": {"a": 4.177, "b": 9.228, "c": 10.827, "alpha": 108.66, "beta": 95.98, "gamma": 91.46}, "sites": [["Pb", "1a", 0, 0, 0], ["C", "2i", 0.0324, 0.406, 0.8052], ["C", "2i", 0.0851, 0.3043, 0.8748], ["C", "2i", 0.1784, 0.6399, 0.3108], ["C", "2i", 0.2467, 0.531, 0.3826], ["C", "2i", 0.2547, 0.8824, 0.2778], ["C", "2i", 0.3227, 0.7883, 0.3536], ["N", "2i", 0.0554, 0.8373, 0.1645], ["N", "2i", 0.4864, 0.5597, 0.4723], ["H", "2i", 0.1131, 0.4396, 0.3624], ["H", "2i", 0.1385, 0.5055, 0.8362], ["H", "2i", 0.2277, 0.3369, 0.9542], ["H", "2i", 0.3535, 0.9833, 0.3073], ["H", "2i", 0.4648, 0.8243, 0.433], ["Br", "2i", 0.4457, 0.7916, 0.8369]]}}, "notes_on_the_results": {"notes": ["DFT reaches this structure both by itself and after a learned potential has taken the relaxation's first steps. No distortion of lower symmetry was looked for, except any that an order of spins or orbitals brings, so the crystal may be unstable against one.", "Through its 2 N and 4 Br, Pb shares edges with 2 Pb. That count leaves out C.", "The strongest bonds, judged by their lengths, form layers, and the shortest contact between those is H–H at 2.62 Å. Between atoms other than H it is C–Br at 3.47 Å.", "No moments survive from a start with parallel spins.", "The band gap is indirect, from a point near k = (0.13, 0.31, −0.39) to the zone-boundary point k = (0, 0.5, −0.5). At their nearest, the two edges' k-points lie 0.24 Å⁻¹ apart. The least direct gap lies at the zone-boundary point k = (0, 0.5, −0.5). Here k is in the reciprocal axes of the conventional cell.", "Spin–orbit coupling narrows the gap in r²SCAN+rVV10 little, if at all. In our tests on such compounds of Pb, Bi or Po, that gap was typically 20 to 30% narrower than HSE06's, which may itself be too wide."]}, "run_times": {"relaxation_and_ground_state": ["The learned potential PET-MAD, first guess at the structure, which DFT may not use (29 atoms): 23 s on 4 vCPUs (AMD EPYC).", "r²SCAN+rVV10 single point, 3 runs (29 atoms): from 5 s (20 k-points) to 14 s (24 k-points, spin-polarised) on 16 vCPUs (AMD EPYC), summing to 32 s.", "r²SCAN+rVV10 relaxation, 5 runs (29 atoms): from 8 s (20 k-points, 11 steps) to 28 s (24 k-points, 15 steps) on 16 vCPUs (AMD EPYC), summing to 79 s.", "r²SCAN+rVV10 single point with band energies, 3 runs (29 atoms, 30 k-points): from 8 s (bands at 23 k-points) to 15 s (bands at 98 k-points) on 16 vCPUs (AMD EPYC), summing to 31 s.", "r²SCAN+rVV10+SOC single point with band energies (29 atoms, 20 k-points, bands at 14 k-points): 14 s on 16 vCPUs (AMD EPYC).", "Together these used 43 vCPU-minutes."]}}